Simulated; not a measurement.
{"formula": "RuPt5", "space_group": "P4/mmm", "property": "relaxed structure and formation energy", "method": {"name": "r²SCAN", "program": "dft", "known_error": "On alloys and other crystals with few anions or none in our tests, it missed measured formation enthalpies by 0.05 eV per atom and volumes by 1.5% on average. Its competing phases and elements may have used any of our builds. Put on one zero, their energies agreed within 0.13 meV per atom in nine of ten, but about one magnetic run in fifty ended in another state."}, "notes": ["A learned potential took the relaxation's first steps, and DFT finished it. No distortion of lower symmetry was looked for, except any that an order of spins or orbitals brings, so the crystal may be unstable against one.", "The values with spin–orbit coupling rest on a further run, with no atom moved. All the others leave it out.", "The hull is built from a list of measured and predicted phases of these elements, in the same method. Most of those were relaxed by a learned potential and then loosely by DFT, which in a few left the potential's cell as it was.", "In our tests the cohesive energies of 22 transition metals missed by 0.4 eV per atom on average, and a compound carries its elements' errors in proportion.", "The states at the Fermi level are averaged over about 0.1 eV.", "A label such as Pt1 counts that element's sites, in the structure's order.", "The formation energy is relative to hcp Ru and fcc Pt.", "Our list of phases has no other structure of this formula, so none was compared."], "values": {"formation_energy_eV_per_atom": -0.006, "energy_above_hull_meV_per_atom": 6, "cohesive_energy_eV_per_atom": 5.79, "band_gap_eV": 0.0, "states_at_fermi_level_per_eV_per_atom": 1.33, "unenhanced_sommerfeld_coefficient_mJ_per_K2_per_mol_of_atoms": 3.14, "density_g_per_cm3": 19.89, "volume_Å3_per_atom": 14.98, "magnetic_order": "none", "formation_energy_with_spin_orbit_eV_per_atom": -0.003, "band_gap_with_spin_orbit_eV": 0.0, "states_at_fermi_level_with_spin_orbit_per_eV_per_atom": 1.27, "dimensions_of_bonding": 3, "is_polar": false, "nearest_neighbours_Å": {"Ru–Pt": 2.69, "Pt–Pt": 2.75}, "neighbours": {"Ru": "8 Pt at 2.69 Å and 4 Ru at 2.75 Å [cuboctahedron]", "Pt1": "12 Pt (4 at 2.75 and 8 at 2.81 Å) [cuboctahedron]", "Pt2": "12 Pt (4 at 2.75, 4 at 2.81 and 4 at 2.82 Å) [cuboctahedron]", "Pt3": "4 Ru at 2.69 Å and 8 Pt (4 at 2.75 and 4 at 2.82 Å) [cuboctahedron]"}, "lowest_mixture_of_other_formulas": [{"formula": "Pt", "share_of_atoms": 0.667}, {"formula": "RuPt", "space_group": "P4/nmm", "share_of_atoms": 0.333, "formation_energy_eV_per_atom": -0.037, "structure_is_from": "Alexandria"}], "energy_above_that_mixture_meV_per_atom": 6}, "structure": {"cell": {"a": 2.754, "c": 11.849}, "sites": [["Ru", "1a", 0, 0, 0], ["Pt", "1d", 0.5, 0.5, 0.5], ["Pt", "2g", 0, 0, 0.3292], ["Pt", "2h", 0.5, 0.5, 0.1571]], "relaxed_in": "r²SCAN", "before_relaxation": {"source": "a calculated one from the Alexandria database", "space_group": "P4/mmm", "cell": {"a": 2.778, "c": 11.957}, "sites": [["Ru", "1a", 0, 0, 0], ["Pt", "1d", 0.5, 0.5, 0.5], ["Pt", "2g", 0, 0, 0.329], ["Pt", "2h", 0.5, 0.5, 0.1574]]}}, "notes_on_the_results": {"notes": ["The relaxed crystal is itself among the listed phases, one from Alexandria.", "No lower state came from starting with parallel or opposed spins."]}, "run_times": {"relaxation_and_ground_state": ["The learned potential PET-MAD, first guess at the structure, which DFT may not use (6 atoms): 11 s on 4 vCPUs (AMD EPYC).", "r²SCAN single point, 20 runs: from 5 s (6 atoms, 324 k-points, light settings) to 32 s (12 atoms, 162 k-points, spin-polarised, light settings) on 4 vCPUs (AMD EPYC), summing to 5.3 min.", "r²SCAN relaxation (6 atoms, 392 k-points, 5 steps): 12 s on 4 vCPUs (AMD EPYC).", "r²SCAN single point with band energies (6 atoms, 484 k-points, bands at 241 k-points): 24 s on 4 vCPUs (AMD EPYC).", "r²SCAN single point with density of states (6 atoms, 363 k-points, 2,904-point k-mesh for the density of states): 17 s on 4 vCPUs (AMD EPYC).", "r²SCAN+SOC single point with density of states (6 atoms, 363 k-points, 2,904-point k-mesh for the density of states): 18 s on 16 vCPUs (AMD EPYC).", "Together these used 30 vCPU-minutes."]}}